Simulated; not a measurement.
{"formula": "Na2CuF4", "space_group": "P2_1/c", "property": "relaxed structure and formation energy", "method": {"name": "r²SCAN", "program": "dft", "known_error": "On oxides and halides in our tests, it missed measured formation enthalpies by 0.07 eV per atom and volumes by 1% on average. Its competing phases and elements may have used any of our builds. Put on one zero, their energies agreed within 0.13 meV per atom in nine of ten, but about one magnetic run in fifty ended in another state."}, "notes": ["A learned potential took the relaxation's first steps, and DFT finished it. No distortion of lower symmetry was looked for, except any that an order of spins or orbitals brings, so the crystal may be unstable against one.", "The hull is built from a list of measured and predicted phases of these elements, in the same method. Most of those were relaxed by a learned potential and then loosely by DFT, which in a few left the potential's cell as it was.", "In our tests the cohesive energies of 22 transition metals missed by 0.4 eV per atom on average, and a compound carries its elements' errors in proportion.", "A label such as F1 counts that element's sites, in the structure's order.", "The formation energy is relative to bcc Na, fcc Cu and F₂ molecules.", "r²SCAN can choose the wrong magnetic order, or give one to a crystal that really has none."], "caution": "Some of these results are doubtful; see the notes after them.", "structure": {"cell": {"a": 3.271, "b": 9.197, "c": 5.592, "beta": 92.47}, "sites": [["Na", "4e", 0.4847, 0.1825, 0.5828], ["Cu", "2a", 0, 0, 0], ["F", "4e", 0.0103, 0.6918, 0.6254], ["F", "4e", 0.4243, 0.0503, 0.2354]], "relaxed_in": "r²SCAN", "before_relaxation": {"source": "a measured one from the Crystallography Open Database", "space_group": "P2_1/c", "cell": {"a": 3.267, "b": 9.37, "c": 5.612, "beta": 92.49}, "sites": [["Na", "4e", 0.4863, 0.1825, 0.577], ["Cu", "2a", 0, 0, 0], ["F", "4e", 0.0073, 0.6881, 0.6283], ["F", "4e", 0.4329, 0.05, 0.232]]}}, "values": {"formation_energy_eV_per_atom": -2.513, "energy_above_hull_meV_per_atom": 0, "cohesive_energy_eV_per_atom": 3.88, "band_gap_eV": 1.72, "gap_is_direct": true, "least_direct_gap_eV": 1.72, "density_g_per_cm3": 3.67, "volume_Å3_per_atom": 12.01, "magnetic_order": "ferromagnetic", "kind_of_order_is_decided_in_this_method": false, "net_moment_μB_per_formula_unit": 1.0, "dimensions_of_bonding": 3, "is_polar": false, "nearest_neighbours_Å": {"Cu–F": 1.9, "Na–F": 2.27}, "neighbours": {"Na": "7 F at 2.27 to 2.61 Å", "Cu": "6 F (2 at 1.90, 2 at 1.93 and 2 at 2.39 Å) [CuF₆ octahedron, uneven bonds, angles 82 to 98°]", "F1": "1 Cu at 1.90 Å and 4 Na (2 at 2.27, 1 at 2.35 and 1 at 2.36 Å)", "F2": "2 Cu at 1.93 and 2.39 Å and 3 Na (1 at 2.29, 1 at 2.38 and 1 at 2.61 Å)"}, "shortest_distances_of_other_pairs_Å": {"Na–Na": 3.06, "Cu–Cu": 3.27, "Na–Cu": 3.28}, "lowest_mixture_of_other_formulas": [{"formula": "NaCuF3", "space_group": "P-1", "share_of_atoms": 0.714, "formation_energy_eV_per_atom": -2.317, "structure_is_from": "the Materials Project"}, {"formula": "NaF", "space_group": "Fm-3m", "share_of_atoms": 0.286, "formation_energy_eV_per_atom": -2.951, "structure_is_from": "the Materials Project"}], "energy_above_that_mixture_meV_per_atom": -15}, "measured": ["Measured at an unlisted temperature: a = 3.267 Å, b = 9.370 Å, c = 5.612 Å and β = 92.49° (Zeitschrift für Naturforschung B 44, 715, 1989; COD 7222943). The relaxed volume is 2.1% smaller. In the measured cell, the relaxed fractional coordinates put every atom within 0.04 Å of its measured place.", "The measured bulk modulus is 46.1 GPa, fitted to this phase and a high-pressure one together, by neutron diffraction under pressure, on a powder (Hiley et al., arXiv:2504.01120, 2025).", "Measured: volume 12.26 Å³/atom (diffraction)."], "notes_on_the_results": {"notes": ["Another state ties with parallel spins, which are shown by convention.", "The lowest orders that were compared lie within 1 meV per magnetic atom of each other, so in this method the crystal would order only below about 10 K, if at all, unless other pairs of spins couple more strongly.", "Through its 7 F, Na shares faces with 2 Na, edges with 3 Na and 4 Cu, and corners with 6 Na and 2 Cu. Through its 6 F, Cu shares edges with 8 Na and 2 Cu, and corners with 4 Na.", "Learned potentials relaxed some other structures of this formula and put them higher, and DFT didn't calculate them, so one may still be lower. Of those with another symmetry than this one, the nearest is in space group Pc, and is estimated to lie about 50 meV per atom higher.", "The relaxed crystal is itself among the listed phases, one from the Materials Project, and the Materials Project or the COD lists a sample in its space group.", "The magnetic order is undecided, since the lowest states are too close to rank with confidence.", "The gap depends on the order: in r²SCAN and on the same k-points, another state, with opposed spins and no net moment, has a gap that is 0.11 eV wider.", "The band gap is direct, at Γ. Both edges of the gap belong to the minority spin.", "Without a U, the gap in r²SCAN of a compound with moments on an open d shell can be several times too narrow."]}, "run_times": {"relaxation_and_ground_state": ["r²SCAN single point, 7 runs (14 atoms): from 7 s (56 k-points, light settings) to 12 s (64 k-points, spin-polarised, light settings) on 4 vCPUs (AMD EPYC), summing to 72 s.", "r²SCAN single point, 9 runs (spin-polarised): from 7 s (28 atoms, 32 k-points, light settings) to 17 s (56 atoms, 16 k-points, light settings) on 16 vCPUs (AMD EPYC), summing to 94 s.", "r²SCAN relaxation (14 atoms, 56 k-points, spin-polarised, 6 steps): 10 s on 16 vCPUs (AMD EPYC).", "r²SCAN single point with band energies, 2 runs (14 atoms, 240 k-points, spin-polarised): 14 s (bands at 15 k-points) and 17 s (bands at 146 k-points) on 16 vCPUs (AMD EPYC).", "Together these used 41 vCPU-minutes."]}}